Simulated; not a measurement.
{"material": "amorphous Al₅₀B₄₅Zr₅ oxide", "nominal_atomic_percent": {"Al": 19.8, "B": 17.82, "O": 60.4, "Zr": 1.98}, "how_its_cells_were_made": "The learned potential PET-MAD-S 1.6 cooled 6 melts of about 101 atoms (starting temperature 3100 to 3600 K) at 85 to 100 K/ps, with its pressure corrected to DFT's, to 45% of their starting temperature, and then to 300 K in a few ps. VASP, in r²SCAN+rVV10 without spin, then relaxed each glass's atoms and volume at 0 K. Springs kept the hot anions from pairing. So fast a quench leaves more disorder than a real glass has, and the composition may really crystallise or unmix.", "cells": 6, "density": {"method": "The volume that VASP's r²SCAN+rVV10 gave after the learned potential's quench.", "known_error": "It was 4% from the measured density (root mean square) in 45 oxide glasses and dense films.", "g_per_cm3": 2.79}, "thermal_conductivity": {"method": "Calculated by the harmonic theory of Allen and Feldman, in r²SCAN+rVV10 without spin, by our plane-wave PAW DFT code. That relaxed each cell's atoms again at its volume, to 0.003 eV/Å, and found its force constants by perturbation theory, at 500 eV and Γ. They were interpolated to 4×4×4 wavevectors, with the long-ranged forces of the Born charges. A mode's diffusivity sums its couplings to the others by the heat flux, and we gave that sum's delta function a Gaussian's standard deviation of 1.6 to 1.7 meV, which is four spacings of the lower half of the modes. The modes have Bose–Einstein statistics, and the structure is frozen at every temperature. Anharmonicity, the long free paths of sound waves, any electrons' heat and a film's interfaces are left out.", "known_error": "It usually reads low, and it failed its check on films. For about 55 bulk oxide glasses at room temperature, it gave a median 0.8 of the measured value, and 0.65 to 1.1 for eight in ten. About a quarter of those were measured as diffusivities, which we multiplied by our own heat capacities. For 19 oxide and nitride films the median was 0.8 too, but that range was 0.5 to 1.6, and it predicted the changes between one laboratory's films no better than assuming none. In–Zn and In–Ga–Zn oxides read 0.45 to 0.75, and no oxide of Hf or Zr could be checked. Other temperatures are nearly unchecked, and the cold values can be much lower still, as Si₃N₄'s was at 100 K.", "numerical_tests": "In tests on three to fourteen oxide cells each, other k-points, a higher cutoff or HSE06 moved the value at 300 K by under 2%. Twice the atoms moved Al₂O₃'s by 2%, and SiO₂'s by −1 ± 8%. VASP's force constants, with our own sum, agreed within 3% in two cells.", "cautions": ["Some of these results are doubtful; see the notes after them."], "at_300_k_w_per_m_k": 0.94, "its_standard_error_over_the_cells": 0.03, "by_cell_at_300_k_w_per_m_k": {"1": 0.818, "2": 1.02, "3": 0.915, "4": 0.923, "5": 1.04, "6": 0.923}, "thermal_diffusivity_at_300_k_mm2_per_s": 0.432, "by_temperature_w_per_m_k": {"100 K": 0.419, "150 K": 0.613, "200 K": 0.756, "250 K": 0.861, "300 K": 0.94, "400 K": 1.04, "500 K": 1.11, "600 K": 1.15}, "notes_on_the_results": {"cautions": ["In cell 1, some interpolated modes away from Γ are imaginary, and are left out."]}}, "minimum_thermal_conductivity": {"method": "Cahill and Pohl's formula, for comparison, with the speeds of sound from Voigt's averages of VASP's r²SCAN+rVV10 elastic constants. For those a learned potential proposed how the ions follow a strain.", "known_error": "For about 75 oxides and nitrides, the value at 300 K was a median 1.0 times the measured one, and 0.7 to 1.6 for eight in ten. Such cells' Young's moduli average about a fifth under the measured ones, so the speeds are probably a tenth low.", "longitudinal_and_transverse_speeds_km_per_s": [6.59, 3.63], "at_300_k_w_per_m_k": 1.3, "at_high_temperature_w_per_m_k": 1.5}, "thermodynamics": {"method": "Our harmonic sums over the same r²SCAN+rVV10 modes of our DFT code, at constant volume.", "known_error": "They weren't checked against measurements. They leave out anharmonicity, expansion, the glass transition and the configurational entropy.", "heat_capacity_j_per_g_k": {"100 K": 0.253, "150 K": 0.415, "200 K": 0.558, "250 K": 0.679, "300 K": 0.779, "400 K": 0.93, "500 K": 1.03, "600 K": 1.1}, "vibrational_entropy_at_300_k_j_per_k_and_mole_of_atoms": 13.0, "zero_point_energy_mev_per_atom": 108.0}, "vibrations": {"method": "Our sums over the same harmonic r²SCAN+rVV10 modes and Allen–Feldman diffusivities of our DFT code, with the cells pooled. A participation ratio is 1 where all atoms share a mode's energy equally.", "known_error": "They weren't checked against measurements. In four cells of various glasses, VASP's wavenumbers agreed within about 5 cm⁻¹ (root mean square). So small a cell describes the lowest band poorly, and overstates a localised mode's participation ratio.", "columns": ["per cent of the modes", "their mean diffusivity in mm²/s", "per cent of the conductivity at 300 K", "their mean participation ratio at Γ", "per cent of the infrared intensity at Γ, by the Born charges of every cell"], "by_wavenumber_per_cm": {"0 to 100": [3.9, 0.865, 13.3, 0.34, 0.2], "100 to 200": [11.3, 0.59, 25.2, 0.4, 1.1], "200 to 300": [12.7, 0.5, 22.4, 0.42, 2.8], "300 to 400": [11.4, 0.41, 14.7, 0.41, 4.6], "400 to 500": [9.5, 0.36, 9.3, 0.39, 6.0], "500 to 600": [9.2, 0.3, 6.3, 0.37, 8.6], "600 to 700": [10.1, 0.223, 4.2, 0.32, 10.5], "700 to 800": [8.6, 0.198, 2.5, 0.27, 10.4], "800 to 900": [5.2, 0.186, 1.1, 0.17, 7.0], "900 to 1000": [3.8, 0.089, 0.3, 0.11, 4.2], "1000 to 1100": [3.0, 0.05, 0.1, 0.08, 3.4], "1100 to 1200": [1.6, 0.093, 0.1, 0.06, 6.4], "1200 to 1300": [3.1, 0.139, 0.2, 0.09, 9.7], "1300 to 1400": [2.0, 0.154, 0.1, 0.08, 8.1], "1400 to 1500": [2.6, 0.175, 0.1, 0.06, 9.8], "1500 to 1600": [1.7, 0.227, 0.1, 0.07, 6.2], "1600 to 1700": [0.2, 0.125, 0.0, 0.03, 1.0]}}, "dielectric_response": {"method": "Perturbation theory in r²SCAN+rVV10 by our DFT code, on a shifted 2×2×2 mesh, with the ions' part from the harmonic modes at Γ. One soft mode can dominate that part in a cell, so these are medians over every cell.", "known_error": "These weren't themselves checked against measurements. In 356 oxide cells both constants were a median 2% above those of a method in VASP, whose static constant erred by about 25% against measured oxides. That one was 1.6 to 1.8 times too high for five of nine films with much La or Zr, and only 0.4 to 0.6 of the four highest measured constants, those of Nb₂O₅, SrTa₂O₆, LaLuO₃ and a bismuth borate.", "electronic_dielectric_constant": 2.65, "static_dielectric_constant": 6.93, "mean_born_charges_e": {"Al": 2.82, "B": 2.24, "O": -1.73, "Zr": 4.49}}, "run_times": ["r²SCAN+rVV10 relaxation, perturbation theory with a field and Allen–Feldman sums in our DFT code, 6 runs (101 atoms): 344 to 412 s each on 16 vCPUs (AMD EPYC)."]}